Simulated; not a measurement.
{"formula": "BaRh3P2", "space_group": "C2/m", "property": "relaxed structure and formation energy", "method": {"name": "r²SCAN", "program": "dft", "known_error": "On compounds other than oxides and halides in our tests, it missed measured formation enthalpies by 0.06 eV per atom and volumes by 1.6% on average. Its competing phases and elements may have used any of our builds. Put on one zero, their energies agreed within 0.13 meV per atom in nine of ten, but about one magnetic run in fifty ended in another state."}, "notes": ["A learned potential took the relaxation's first steps, and DFT finished it. No distortion of lower symmetry was looked for, except any that an order of spins or orbitals brings, so the crystal may be unstable against one.", "The hull is built from a list of measured and predicted phases of these elements, in the same method. Most of those were relaxed by a learned potential and then loosely by DFT, which in a few left the potential's cell as it was.", "In our tests the cohesive energies of 22 transition metals missed by 0.4 eV per atom on average, and a compound carries its elements' errors in proportion.", "The states at the Fermi level are averaged over about 0.1 eV.", "A label such as Rh1 counts that element's sites, in the structure's order.", "The formation energy is relative to bcc Ba, fcc Rh and black P (measured enthalpies usually start from red P or else from white P, which lies higher).", "Our list of phases has no other structure of this formula, so none was compared."], "values": {"formation_energy_eV_per_atom": -0.93, "energy_above_hull_meV_per_atom": 58, "cohesive_energy_eV_per_atom": 5.12, "band_gap_eV": 0.0, "states_at_fermi_level_per_eV_per_atom": 0.49, "unenhanced_sommerfeld_coefficient_mJ_per_K2_per_mol_of_atoms": 1.15, "density_g_per_cm3": 7.53, "volume_Å3_per_atom": 18.68, "magnetic_order": "none", "dimensions_of_bonding": 3, "is_polar": false, "nearest_neighbours_Å": {"Rh–P": 2.29, "Ba–P": 3.32}, "neighbours": {"Ba": "7 P (6 at 3.32 to 3.41 and 1 at 3.89 Å), 8 Rh at 3.45 to 3.91 Å and 3 Ba (1 at 3.87 and 2 at 3.95 Å) [1 more P at 4.57 Å]", "Rh1": "3 P at 2.29 Å and 7 Rh at 2.72 to 3.01 Å", "Rh2": "4 P (2 at 2.32 and 2 at 2.61 Å, the nearest two 124° apart) and 5 Rh (2 at 2.68, 1 at 2.72 and 2 at 2.80 Å) [RhP₄ tetrahedron, uneven bonds, angles 98 to 124°]", "Rh3": "3 P (1 at 2.31 and 2 at 2.35 Å) and 5 Rh (1 at 2.72, 2 at 2.84 and 2 at 3.01 Å) [RhP₃ trigonal plane]", "P1": "6 Rh at 2.29 to 2.61 Å and 3 Ba (2 at 3.41 and 1 at 3.89 Å)", "P2": "4 Rh (2 at 2.29, 1 at 2.31 and 1 at 2.32 Å) and 4 Ba (2 at 3.32 and 2 at 3.33 Å) [PRh₄Ba₄ square antiprism]"}, "lowest_mixture_of_other_formulas": [{"formula": "Rh2P", "space_group": "Fm-3m", "share_of_atoms": 0.5, "formation_energy_eV_per_atom": -0.844, "structure_is_from": "the Materials Project"}, {"formula": "BaRhP", "space_group": "P2_13", "share_of_atoms": 0.5, "formation_energy_eV_per_atom": -1.132, "structure_is_by_analogy": true}], "energy_above_that_mixture_meV_per_atom": 58}, "structure": {"cell": {"a": 14.832, "b": 3.95, "c": 8.399, "beta": 114.34}, "sites": [["Ba", "4i", 0.1416, 0, 0.0671], ["Rh", "4i", 0.0406, 0, 0.3813], ["Rh", "4i", 0.316, 0, 0.565], ["Rh", "4i", 0.3928, 0, 0.3216], ["P", "4i", 0.1809, 0, 0.6366], ["P", "4i", 0.4795, 0, 0.7675]], "relaxed_in": "r²SCAN", "before_relaxation": {"source": "a calculated one from the Alexandria database", "space_group": "C2/m", "cell": {"a": 14.981, "b": 3.991, "c": 8.363, "beta": 114.36}, "sites": [["Ba", "4i", 0.1424, 0, 0.0664], ["Rh", "4i", 0.0412, 0, 0.3807], ["Rh", "4i", 0.3159, 0, 0.5671], ["Rh", "4i", 0.3929, 0, 0.3201], ["P", "4i", 0.1813, 0, 0.6401], ["P", "4i", 0.4797, 0, 0.7698]]}}, "notes_on_the_results": {"notes": ["Through its 7 P, Ba shares faces with 3 Ba, edges with 4 Ba and 8 Rh, and corners with 18 Rh. Through its 3 P, Rh1 shares edges with 2 Ba and 2 Rh, and corners with 7 Ba and 7 Rh (Rh–P–Rh 76 to 119°). Through its 4 P, Rh2 shares edges with 3 Ba and 5 Rh, and corners with 7 Ba and 8 Rh (Rh–P–Rh 98 to 150°). Through its 3 P, Rh3 shares edges with 3 Ba and 1 Rh, and corners with 4 Ba and 11 Rh (Rh–P–Rh 76 to 150°).", "No lower state came from starting with parallel or opposed spins."]}, "run_times": {"relaxation_and_ground_state": ["The learned potential PET-MAD, first guess at the structure, which DFT may not use (12 atoms): 11 s on 4 vCPUs (AMD EPYC).", "r²SCAN single point, 3 runs (12 atoms): from 12 s (144 k-points, light settings) to 33 s (48 k-points, spin-polarised) on 4 vCPUs, summing to 57 s.", "r²SCAN single point, 9 runs: from 5 s (12 atoms, 144 k-points, spin-polarised, light settings) to 23 s (24 atoms, 80 k-points, spin-polarised, light settings) on 16 vCPUs, summing to 1.8 min.", "r²SCAN relaxation (12 atoms, 200 k-points, 6 steps): 10 s on 16 vCPUs (AMD EPYC).", "r²SCAN single point with band energies (12 atoms, 200 k-points, bands at 264 k-points): 15 s on 16 vCPUs (AMD EPYC).", "Together these used 39 vCPU-minutes."]}}